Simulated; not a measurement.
{"formula": "Ca2AsBr", "space_group": "C2/c", "property": "spin–orbit splittings at the band edges", "method": {"name": "r²SCAN with spin–orbit coupling", "program": "dft", "known_error": "In our tests on 11 semiconductors with no atom heavier than tellurium, r²SCAN's split-off energies were typically 5% under the measured ones (in Carrier and Wei, arXiv:cond-mat/0403409), while its gaps are usually too narrow, and its spin splittings have had only one test against measurement (Sakano et al., arXiv:1205.3005)."}, "notes": ["The bands, and so the gap, were made self-consistent with spin–orbit coupling, with no atom moved.", "The crystal has an inversion, which with time reversal keeps every level twofold, so no band's spins are split.", "The remaining notes are on the crystal's structure and ground state.", "The gap in r²SCAN+rVV10 is typically 20 to 30% too narrow, by our tests."], "caution": "Some of these results are doubtful; see the notes after them.", "values": {"r²SCAN_gap_without_the_coupling_eV": 1.7, "r²SCAN_gap_with_the_coupling_eV": 1.67, "valence_top_at": "Γ", "conduction_bottom_at": "Γ", "valence_spin_splitting_meV": 0, "valence_spin_splitting_coefficient_α_eV_Å": 0, "conduction_spin_splitting_meV": 0, "conduction_spin_splitting_coefficient_α_eV_Å": 0}, "structure": {"cell": {"a": 8.496, "b": 16.811, "c": 7.428, "beta": 124.27}, "sites": [["Ca", "8f", 0.2055, 0.0632, 0.2176], ["Ca", "8f", 0.2331, 0.1882, 0.7175], ["As", "4e", 0, 0.194, 0.25], ["As", "4e", 0, 0.9316, 0.25], ["Br", "4e", 0, 0.4442, 0.25], ["Br", "4e", 0, 0.6801, 0.25]], "relaxed_in": "r²SCAN+rVV10", "starting_structure": "a guess, made by putting other elements into another crystal's structure, and relaxing or resizing it with learned potentials"}, "ground_state": {"method": "r²SCAN+rVV10", "program": "dft", "energy_above_hull_meV_per_atom": 0, "magnetic_order": "none"}, "notes_on_the_results": {"notes": ["Without the coupling, the valence edge at Γ has three levels within 317 meV. With it, the second pair of levels there lies 239 meV lower than the first, and the third 388 meV lower. The closest fit to one threefold level has a split-off energy of 171 meV. That doesn't count as a value, since levels so far apart may be unrelated, and fit by chance.", "Without the coupling, the conduction edge isn't a threefold level that lies clear of the other bands, so it gets no split-off energy."]}, "run_times": {"this_property": ["r²SCAN single point (16 atoms, 3×3×3 k-mesh): 20 s on 4 vCPUs (Intel Xeon).", "r²SCAN single point (16 atoms, 96 k-points): 12 s on 16 vCPUs (Intel Xeon).", "r²SCAN single point with band energies (16 atoms, 3×3×3 k-mesh, bands at 68 k-points): 31 s on 16 vCPUs (Intel Xeon).", "r²SCAN single point with band energies (16 atoms, 3×3×3 k-mesh, bands at 20 k-points): 26 s on 4 vCPUs (Intel Xeon).", "r²SCAN+SOC single point with band energies (16 atoms, 3×3×3 k-mesh, with a search for the band edges over many further k-points): 22 s on 16 vCPUs (Intel Xeon).", "Together these used 20 vCPU-minutes."]}}